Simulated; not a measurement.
{"series": "A molecule breaks one of a surface atom's bonds (the etchant: HF; the proton's relay: H₂O; the surface: Ge(110), with one H on each top Ge atom; the site: 1; the atom's end groups: F; the atom's bonds to the solid: 3; the kind of bond: one to the solid)", "what_changes": "the bond", "about": "These values are gathered from the members' own records, and the series may have further members that aren't given here. A pair of members is compared in the methods that have both. The methods disagree on it if two put it in opposite orders, each by more than any stated margin, and it's otherwise too close to tell if one is within that margin. Signs are counted likewise. A percentage is null where the mean size is within the margin. Agreement between methods doesn't show that they're right.", "quantities": [{"quantity": "the barrier from the lowest earlier minimum on the surface to the saddle, in eV", "methods_and_checks": ["Plane-wave PAW DFT on slabs in VASP 6.6.1, with no zero-point terms. A learned potential proposed the structures, r²SCAN+rVV10 converged them, and any other method is a single point on those. Where 17 saddles from the same search were set against experiments, mostly for small molecules on silicon and metals, r²SCAN+rVV10's energy from the gas was off by 0.38 eV on average (70% of their mean size), and too low in 16. Against seven measured activation energies of eliminations from silanes, halodisilanes and germanes in the gas, r²SCAN+rVV10 with zero-point terms was off by 0.18 eV on average (8%), and missed our mark on the changes between like reactions (0.28 eV off, or about 100% of their mean size). On those molecules ωB97M-V (7%) and CCSD(T) (5%) met our marks. The highest step of one atom's removal didn't predict the measured activation energies of eight whole etches of Si and SiO₂, and missed our mark. Three of those, all by halogens or their atoms, had a stage for which no path to a stable product was found, and the other five were off by 0.8 eV on average (about 80%). These checks, and any counts of repeated searches, are from calculations in our DFT code, another code. The quickest 26 of 28 steps that were searched afresh in both codes had the same sort of outcome, though in one a search found only a part of the path. Their r²SCAN+rVV10 barriers and other energies differed by a mean 0.018 eV (under 2%), and by at most 0.05 eV but for two reaction energies (0.13 and 0.28 eV), whose searches probably found different products. The other 2 weren't compared. RPBE has no dispersion term, so can put a state that dispersion binds, as it does a large adsorbed molecule, far too high. The methods' agreement is therefore also counted without it. A value “on a cluster” is a hybrid's on the slab, corrected to the named method on a cluster that is cut from it, and so isn't independent of that hybrid's."], "members": [{"member": "to *Ge (a back bond)", "note": "Its own record lists a doubt.", "r²SCAN+rVV10": 1.85, "HSE06-D3(BJ)": 1.97, "rev-vdW-DF2": 1.72, "RPBE": 2.11, "ωB97M-V on a cluster": 1.95}, {"member": "to *GeH (a chain bond)", "r²SCAN+rVV10": 2.2, "HSE06-D3(BJ)": 2.55, "rev-vdW-DF2": 2.14, "RPBE": 2.55, "ωB97M-V on a cluster": 2.65}], "agreement": {"margin": 0.03, "all methods but RPBE and ωB97M-V on a cluster": {"on_each_member's_sign": {"agree": 2, "disagree": 0}, "on_each_pair's_order": {"agree": 1, "disagree": 0}}, "all methods": {"on_each_member's_sign": {"agree": 2, "disagree": 0}, "on_each_pair's_order": {"agree": 1, "disagree": 0}}, "HSE06-D3(BJ) against r²SCAN+rVV10": {"on_each_member's_sign": {"agree": 2, "disagree": 0}, "on_each_pair's_order": {"agree": 1, "disagree": 0}, "mean_difference": 0.235, "mean_absolute_difference_as_percent_of_the_mean_size": 11.6, "mean_absolute_difference_in_changes_between_members_as_percent_of_their_mean_size": 65.7}, "rev-vdW-DF2 against r²SCAN+rVV10": {"on_each_member's_sign": {"agree": 2, "disagree": 0}, "on_each_pair's_order": {"agree": 1, "disagree": 0}, "mean_difference": -0.095, "mean_absolute_difference_as_percent_of_the_mean_size": 4.7, "mean_absolute_difference_in_changes_between_members_as_percent_of_their_mean_size": 20.0}, "RPBE against r²SCAN+rVV10": {"on_each_member's_sign": {"agree": 2, "disagree": 0}, "on_each_pair's_order": {"agree": 1, "disagree": 0}, "mean_difference": 0.305, "mean_absolute_difference_as_percent_of_the_mean_size": 15.1, "mean_absolute_difference_in_changes_between_members_as_percent_of_their_mean_size": 25.7}, "ωB97M-V on a cluster against r²SCAN+rVV10": {"on_each_member's_sign": {"agree": 2, "disagree": 0}, "on_each_pair's_order": {"agree": 1, "disagree": 0}, "mean_difference": 0.275, "mean_absolute_difference_as_percent_of_the_mean_size": 13.6, "mean_absolute_difference_in_changes_between_members_as_percent_of_their_mean_size": 100.0}}}, {"quantity": "the largest rise on the whole way from the reactants to the products, any desorption included, in eV", "methods_and_checks": ["Plane-wave PAW DFT on slabs in VASP 6.6.1, with no zero-point terms. A learned potential proposed the structures, r²SCAN+rVV10 converged them, and any other method is a single point on those. Where 17 saddles from the same search were set against experiments, mostly for small molecules on silicon and metals, r²SCAN+rVV10's energy from the gas was off by 0.38 eV on average (70% of their mean size), and too low in 16. Against seven measured activation energies of eliminations from silanes, halodisilanes and germanes in the gas, r²SCAN+rVV10 with zero-point terms was off by 0.18 eV on average (8%), and missed our mark on the changes between like reactions (0.28 eV off, or about 100% of their mean size). On those molecules ωB97M-V (7%) and CCSD(T) (5%) met our marks. The highest step of one atom's removal didn't predict the measured activation energies of eight whole etches of Si and SiO₂, and missed our mark. Three of those, all by halogens or their atoms, had a stage for which no path to a stable product was found, and the other five were off by 0.8 eV on average (about 80%). These checks, and any counts of repeated searches, are from calculations in our DFT code, another code. The quickest 26 of 28 steps that were searched afresh in both codes had the same sort of outcome, though in one a search found only a part of the path. Their r²SCAN+rVV10 barriers and other energies differed by a mean 0.018 eV (under 2%), and by at most 0.05 eV but for two reaction energies (0.13 and 0.28 eV), whose searches probably found different products. The other 2 weren't compared. RPBE has no dispersion term, so can put a state that dispersion binds, as it does a large adsorbed molecule, far too high. The methods' agreement is therefore also counted without it. A value “on a cluster” is a hybrid's on the slab, corrected to the named method on a cluster that is cut from it, and so isn't independent of that hybrid's."], "members": [{"member": "to *Ge (a back bond)", "note": "Its own record lists a doubt.", "r²SCAN+rVV10": 1.85, "HSE06-D3(BJ)": 1.97, "rev-vdW-DF2": 1.72, "RPBE": 2.11, "ωB97M-V on a cluster": 1.95}, {"member": "to *GeH (a chain bond)", "r²SCAN+rVV10": 2.2, "HSE06-D3(BJ)": 2.55, "rev-vdW-DF2": 2.14, "RPBE": 2.55, "ωB97M-V on a cluster": 2.65}], "agreement": {"margin": 0.03, "all methods but RPBE and ωB97M-V on a cluster": {"on_each_member's_sign": {"agree": 2, "disagree": 0}, "on_each_pair's_order": {"agree": 1, "disagree": 0}}, "all methods": {"on_each_member's_sign": {"agree": 2, "disagree": 0}, "on_each_pair's_order": {"agree": 1, "disagree": 0}}, "HSE06-D3(BJ) against r²SCAN+rVV10": {"on_each_member's_sign": {"agree": 2, "disagree": 0}, "on_each_pair's_order": {"agree": 1, "disagree": 0}, "mean_difference": 0.235, "mean_absolute_difference_as_percent_of_the_mean_size": 11.6, "mean_absolute_difference_in_changes_between_members_as_percent_of_their_mean_size": 65.7}, "rev-vdW-DF2 against r²SCAN+rVV10": {"on_each_member's_sign": {"agree": 2, "disagree": 0}, "on_each_pair's_order": {"agree": 1, "disagree": 0}, "mean_difference": -0.095, "mean_absolute_difference_as_percent_of_the_mean_size": 4.7, "mean_absolute_difference_in_changes_between_members_as_percent_of_their_mean_size": 20.0}, "RPBE against r²SCAN+rVV10": {"on_each_member's_sign": {"agree": 2, "disagree": 0}, "on_each_pair's_order": {"agree": 1, "disagree": 0}, "mean_difference": 0.305, "mean_absolute_difference_as_percent_of_the_mean_size": 15.1, "mean_absolute_difference_in_changes_between_members_as_percent_of_their_mean_size": 25.7}, "ωB97M-V on a cluster against r²SCAN+rVV10": {"on_each_member's_sign": {"agree": 2, "disagree": 0}, "on_each_pair's_order": {"agree": 1, "disagree": 0}, "mean_difference": 0.275, "mean_absolute_difference_as_percent_of_the_mean_size": 13.6, "mean_absolute_difference_in_changes_between_members_as_percent_of_their_mean_size": 100.0}}}, {"quantity": "the saddle's energy from the gas, in eV", "methods_and_checks": ["Plane-wave PAW DFT on slabs in VASP 6.6.1, with no zero-point terms. A learned potential proposed the structures, r²SCAN+rVV10 converged them, and any other method is a single point on those. Where 17 saddles from the same search were set against experiments, mostly for small molecules on silicon and metals, r²SCAN+rVV10's energy from the gas was off by 0.38 eV on average (70% of their mean size), and too low in 16. Against seven measured activation energies of eliminations from silanes, halodisilanes and germanes in the gas, r²SCAN+rVV10 with zero-point terms was off by 0.18 eV on average (8%), and missed our mark on the changes between like reactions (0.28 eV off, or about 100% of their mean size). On those molecules ωB97M-V (7%) and CCSD(T) (5%) met our marks. The highest step of one atom's removal didn't predict the measured activation energies of eight whole etches of Si and SiO₂, and missed our mark. Three of those, all by halogens or their atoms, had a stage for which no path to a stable product was found, and the other five were off by 0.8 eV on average (about 80%). These checks, and any counts of repeated searches, are from calculations in our DFT code, another code. The quickest 26 of 28 steps that were searched afresh in both codes had the same sort of outcome, though in one a search found only a part of the path. Their r²SCAN+rVV10 barriers and other energies differed by a mean 0.018 eV (under 2%), and by at most 0.05 eV but for two reaction energies (0.13 and 0.28 eV), whose searches probably found different products. The other 2 weren't compared. RPBE has no dispersion term, so can put a state that dispersion binds, as it does a large adsorbed molecule, far too high. The methods' agreement is therefore also counted without it. A value “on a cluster” is a hybrid's on the slab, corrected to the named method on a cluster that is cut from it, and so isn't independent of that hybrid's."], "members": [{"member": "to *Ge (a back bond)", "note": "Its own record lists a doubt.", "r²SCAN+rVV10": 0.9, "HSE06-D3(BJ)": 1.08, "rev-vdW-DF2": 0.83, "RPBE": 1.64, "ωB97M-V on a cluster": 1.11}, {"member": "to *GeH (a chain bond)", "r²SCAN+rVV10": 1.24, "HSE06-D3(BJ)": 1.66, "rev-vdW-DF2": 1.23, "RPBE": 2.05, "ωB97M-V on a cluster": 1.77}], "agreement": {"margin": 0.03, "all methods but RPBE and ωB97M-V on a cluster": {"on_each_member's_sign": {"agree": 2, "disagree": 0}, "on_each_pair's_order": {"agree": 1, "disagree": 0}}, "all methods": {"on_each_member's_sign": {"agree": 2, "disagree": 0}, "on_each_pair's_order": {"agree": 1, "disagree": 0}}, "HSE06-D3(BJ) against r²SCAN+rVV10": {"on_each_member's_sign": {"agree": 2, "disagree": 0}, "on_each_pair's_order": {"agree": 1, "disagree": 0}, "mean_difference": 0.3, "mean_absolute_difference_as_percent_of_the_mean_size": 28.0, "mean_absolute_difference_in_changes_between_members_as_percent_of_their_mean_size": 70.6}, "rev-vdW-DF2 against r²SCAN+rVV10": {"on_each_member's_sign": {"agree": 2, "disagree": 0}, "on_each_pair's_order": {"agree": 1, "disagree": 0}, "mean_difference": -0.04, "mean_absolute_difference_as_percent_of_the_mean_size": 3.7, "mean_absolute_difference_in_changes_between_members_as_percent_of_their_mean_size": 17.6}, "RPBE against r²SCAN+rVV10": {"on_each_member's_sign": {"agree": 2, "disagree": 0}, "on_each_pair's_order": {"agree": 1, "disagree": 0}, "mean_difference": 0.775, "mean_absolute_difference_as_percent_of_the_mean_size": 72.4, "mean_absolute_difference_in_changes_between_members_as_percent_of_their_mean_size": 20.6}, "ωB97M-V on a cluster against r²SCAN+rVV10": {"on_each_member's_sign": {"agree": 2, "disagree": 0}, "on_each_pair's_order": {"agree": 1, "disagree": 0}, "mean_difference": 0.37, "mean_absolute_difference_as_percent_of_the_mean_size": 34.6, "mean_absolute_difference_in_changes_between_members_as_percent_of_their_mean_size": 94.1}}}, {"quantity": "the adsorption energy, in eV", "methods_and_checks": ["Plane-wave PAW DFT on slabs in VASP 6.6.1, with no zero-point terms. A learned potential proposed the structures, r²SCAN+rVV10 converged them, and any other method is a single point on those. Where 17 saddles from the same search were set against experiments, mostly for small molecules on silicon and metals, r²SCAN+rVV10's energy from the gas was off by 0.38 eV on average (70% of their mean size), and too low in 16. Against seven measured activation energies of eliminations from silanes, halodisilanes and germanes in the gas, r²SCAN+rVV10 with zero-point terms was off by 0.18 eV on average (8%), and missed our mark on the changes between like reactions (0.28 eV off, or about 100% of their mean size). On those molecules ωB97M-V (7%) and CCSD(T) (5%) met our marks. The highest step of one atom's removal didn't predict the measured activation energies of eight whole etches of Si and SiO₂, and missed our mark. Three of those, all by halogens or their atoms, had a stage for which no path to a stable product was found, and the other five were off by 0.8 eV on average (about 80%). These checks, and any counts of repeated searches, are from calculations in our DFT code, another code. The quickest 26 of 28 steps that were searched afresh in both codes had the same sort of outcome, though in one a search found only a part of the path. Their r²SCAN+rVV10 barriers and other energies differed by a mean 0.018 eV (under 2%), and by at most 0.05 eV but for two reaction energies (0.13 and 0.28 eV), whose searches probably found different products. The other 2 weren't compared. RPBE has no dispersion term, so can put a state that dispersion binds, as it does a large adsorbed molecule, far too high. The methods' agreement is therefore also counted without it. A value “on a cluster” is a hybrid's on the slab, corrected to the named method on a cluster that is cut from it, and so isn't independent of that hybrid's."], "members": [{"member": "to *Ge (a back bond)", "note": "Its own record lists a doubt.", "r²SCAN+rVV10": -0.95, "HSE06-D3(BJ)": -0.89, "rev-vdW-DF2": -0.89, "RPBE": -0.47, "ωB97M-V on a cluster": -0.84}, {"member": "to *GeH (a chain bond)", "r²SCAN+rVV10": -0.97, "HSE06-D3(BJ)": -0.89, "rev-vdW-DF2": -0.91, "RPBE": -0.5, "ωB97M-V on a cluster": -0.88}], "agreement": {"margin": 0.03, "all methods but RPBE and ωB97M-V on a cluster": {"on_each_member's_sign": {"agree": 2, "disagree": 0}, "on_each_pair's_order": {"agree": 0, "disagree": 0, "too_close_to_tell": 1}}, "all methods": {"on_each_member's_sign": {"agree": 2, "disagree": 0}, "on_each_pair's_order": {"agree": 0, "disagree": 0, "too_close_to_tell": 1}}, "HSE06-D3(BJ) against r²SCAN+rVV10": {"on_each_member's_sign": {"agree": 2, "disagree": 0}, "on_each_pair's_order": {"agree": 0, "disagree": 0, "too_close_to_tell": 1}, "mean_difference": 0.07, "mean_absolute_difference_as_percent_of_the_mean_size": 7.3, "mean_absolute_difference_in_changes_between_members_as_percent_of_their_mean_size": null}, "rev-vdW-DF2 against r²SCAN+rVV10": {"on_each_member's_sign": {"agree": 2, "disagree": 0}, "on_each_pair's_order": {"agree": 0, "disagree": 0, "too_close_to_tell": 1}, "mean_difference": 0.06, "mean_absolute_difference_as_percent_of_the_mean_size": 6.2, "mean_absolute_difference_in_changes_between_members_as_percent_of_their_mean_size": null}, "RPBE against r²SCAN+rVV10": {"on_each_member's_sign": {"agree": 2, "disagree": 0}, "on_each_pair's_order": {"agree": 0, "disagree": 0, "too_close_to_tell": 1}, "mean_difference": 0.475, "mean_absolute_difference_as_percent_of_the_mean_size": 49.5, "mean_absolute_difference_in_changes_between_members_as_percent_of_their_mean_size": null}, "ωB97M-V on a cluster against r²SCAN+rVV10": {"on_each_member's_sign": {"agree": 2, "disagree": 0}, "on_each_pair's_order": {"agree": 0, "disagree": 0, "too_close_to_tell": 1}, "mean_difference": 0.1, "mean_absolute_difference_as_percent_of_the_mean_size": 10.4, "mean_absolute_difference_in_changes_between_members_as_percent_of_their_mean_size": null}}}, {"quantity": "the reaction energy, in eV", "methods_and_checks": ["Plane-wave PAW DFT on slabs in VASP 6.6.1, with no zero-point terms. A learned potential proposed the structures, r²SCAN+rVV10 converged them, and any other method is a single point on those. Where 17 saddles from the same search were set against experiments, mostly for small molecules on silicon and metals, r²SCAN+rVV10's energy from the gas was off by 0.38 eV on average (70% of their mean size), and too low in 16. Against seven measured activation energies of eliminations from silanes, halodisilanes and germanes in the gas, r²SCAN+rVV10 with zero-point terms was off by 0.18 eV on average (8%), and missed our mark on the changes between like reactions (0.28 eV off, or about 100% of their mean size). On those molecules ωB97M-V (7%) and CCSD(T) (5%) met our marks. The highest step of one atom's removal didn't predict the measured activation energies of eight whole etches of Si and SiO₂, and missed our mark. Three of those, all by halogens or their atoms, had a stage for which no path to a stable product was found, and the other five were off by 0.8 eV on average (about 80%). These checks, and any counts of repeated searches, are from calculations in our DFT code, another code. The quickest 26 of 28 steps that were searched afresh in both codes had the same sort of outcome, though in one a search found only a part of the path. Their r²SCAN+rVV10 barriers and other energies differed by a mean 0.018 eV (under 2%), and by at most 0.05 eV but for two reaction energies (0.13 and 0.28 eV), whose searches probably found different products. The other 2 weren't compared. RPBE has no dispersion term, so can put a state that dispersion binds, as it does a large adsorbed molecule, far too high. The methods' agreement is therefore also counted without it. A value “on a cluster” is a hybrid's on the slab, corrected to the named method on a cluster that is cut from it, and so isn't independent of that hybrid's."], "members": [{"member": "to *Ge (a back bond)", "note": "Its own record lists a doubt.", "r²SCAN+rVV10": -0.05, "HSE06-D3(BJ)": 0.13, "rev-vdW-DF2": 0.0, "RPBE": 0.17, "ωB97M-V on a cluster": -0.02}, {"member": "to *GeH (a chain bond)", "r²SCAN+rVV10": 0.39, "HSE06-D3(BJ)": 0.59, "rev-vdW-DF2": 0.53, "RPBE": 1.02, "ωB97M-V on a cluster": 0.48}], "agreement": {"margin": 0.03, "all methods but RPBE and ωB97M-V on a cluster": {"on_each_member's_sign": {"agree": 1, "disagree": 1}, "on_each_pair's_order": {"agree": 1, "disagree": 0}}, "all methods": {"on_each_member's_sign": {"agree": 1, "disagree": 1}, "on_each_pair's_order": {"agree": 1, "disagree": 0}}, "HSE06-D3(BJ) against r²SCAN+rVV10": {"on_each_member's_sign": {"agree": 1, "disagree": 1}, "on_each_pair's_order": {"agree": 1, "disagree": 0}, "mean_difference": 0.19, "mean_absolute_difference_as_percent_of_the_mean_size": 86.4, "mean_absolute_difference_in_changes_between_members_as_percent_of_their_mean_size": 4.5}, "rev-vdW-DF2 against r²SCAN+rVV10": {"on_each_member's_sign": {"agree": 1, "disagree": 0, "too_close_to_tell": 1}, "on_each_pair's_order": {"agree": 1, "disagree": 0}, "mean_difference": 0.095, "mean_absolute_difference_as_percent_of_the_mean_size": 43.2, "mean_absolute_difference_in_changes_between_members_as_percent_of_their_mean_size": 20.5}, "RPBE against r²SCAN+rVV10": {"on_each_member's_sign": {"agree": 1, "disagree": 1}, "on_each_pair's_order": {"agree": 1, "disagree": 0}, "mean_difference": 0.425, "mean_absolute_difference_as_percent_of_the_mean_size": 193.2, "mean_absolute_difference_in_changes_between_members_as_percent_of_their_mean_size": 93.2}, "ωB97M-V on a cluster against r²SCAN+rVV10": {"on_each_member's_sign": {"agree": 1, "disagree": 0, "too_close_to_tell": 1}, "on_each_pair's_order": {"agree": 1, "disagree": 0}, "mean_difference": 0.06, "mean_absolute_difference_as_percent_of_the_mean_size": 27.3, "mean_absolute_difference_in_changes_between_members_as_percent_of_their_mean_size": 13.6}}}]}